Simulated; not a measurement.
{"formula": "MgRh", "space_group": "Pm-3m", "property": "vacancy", "of": {"defect": "Rh vacancy", "charge": 0}, "method": {"name": "r²SCAN supercell, relaxed in a fixed cell", "program": "dft", "known_error": "In 25 pure metals the vacancy's energy was 0.3 eV from the measured one on average and up to 1.1 eV off; no alloy or metallic compound was checked, and of magnetic compounds only two oxides, whose O vacancies were 0.3 and 0.9 eV too high."}, "notes": ["It is in a supercell of 54 atoms that repeats every 9.3 Å.", "In the compound the chemical potential of Rh is at most its element's, and wherever it is lower, the vacancy costs less by as much."], "structure": {"cell": {"a": 3.09}, "sites": [["Mg", "1a", 0, 0, 0], ["Rh", "1b", 0.5, 0.5, 0.5]], "relaxed_in": "r²SCAN", "starting_structure": "a measured one from the Crystallography Open Database"}, "values": {"formation_energy_with_its_atom_put_in_its_element_eV": 1.25, "the_same_with_no_atom_moved_eV": 1.31, "element_as": "fcc Rh (space group Fm-3m)", "change_of_net_moment_muB": 0.0}, "ground_state": {"method": "r²SCAN", "program": "dft", "energy_above_hull_meV_per_atom": 0, "magnetic_order": "none"}, "notes_on_the_results": {"notes": ["Relaxing moves the nearest atoms: 8 Mg by 0.04 Å inwards; 6 Rh by 0.03 Å outwards.", "A learned potential (PET-OMat) gave DFT its first guess, and found no other low minimum by pushing the atoms around this vacancy."]}, "run_times": {"this_property": ["The learned potential PET-OMat, relaxations of a supercell with a vacancy (53 atoms, 1 defect position): 22 s on 16 vCPUs (Intel Xeon).", "r²SCAN relaxation in a fixed cell, 2 runs (3×3×3 k-mesh, 4 steps): 16 s (54 atoms) and 18 s (53 atoms) on 16 vCPUs (AMD EPYC).", "r²SCAN single point, 3 runs (53 atoms): from 27 s (3×3×3 k-mesh, spin-polarised) to 37 s (256 k-points) on 16 vCPUs, summing to 92 s.", "r²SCAN single point, 3 runs: from 3 s (2 atoms, 6,912 k-points) to 27 s (53 atoms, 3×3×3 k-mesh) on 4 vCPUs, summing to 33 s.", "Together these used 42 vCPU-minutes.", "Its runs, timed or not, include those on the perfect crystal, but not any shared ones behind its element's energy."]}}